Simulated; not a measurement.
{"formula": "Cs3KNa2Bi2", "space_group": "P3m1", "property": "orbital make-up of the electronic states", "method": {"name": "r²SCAN+rVV10, with Löwdin's projections of the states", "program": "our DFT code", "known_error": "In our tests on 61 crystals, our DFT code and VASP agreed within 0.05 eV on a centre and 1 point on a share nine times in ten, but another choice of orbitals often changes a share by 10 to 60% of itself, and typically moves a centre by 0.1 eV, or by 0.3 for an early metal's d and 0.7 for a metal's p."}, "notes": ["Our DFT code projects the states on free atoms' orbitals, made orthogonal by Löwdin's method, and our own script averages over energy, so counts and shares are approximate.", "A shell's centre is the mean energy of the middle 80% of its filled states, over all its element's atoms, and its marks are the means around their 10% and 90% points. Its count includes its share of the bonds, so a formally empty shell has one too.", "Energies are from the valence-band top, and states are counted down to −17 eV. A shell may have gaps between its marks, so its centre is a mean and needn't be a level. Weight in a distant band can pull a mark far out, and the centre too.", "The shares of the highest filled and the lowest empty state are means over any states that are degenerate with them. Those within 0.3 eV can differ, since a flatter band nearby can outweigh that state.", "The empty d shell of Cs isn't projected on, so the other atoms' shares take in part of that weight.", "These states are calculated without spin–orbit coupling, which would split Bi 6p and Cs 5p, and could mix or swap the make-up of the band edges.", "The remaining notes are on the crystal's structure and ground state.", "Without spin–orbit coupling, the gap in r²SCAN+rVV10 of a compound of Pb, Bi or Po can be far wider than the real one, as it is in PbTe and Bi₂Te₃.", "With spin–orbit coupling a gap in r²SCAN+rVV10 is usually too narrow, so it needn't be nearer the real one than the gap without."], "caution": "Some of these results are doubtful; see the notes after them.", "values": {"filled_shells": {"Cs 5p": {"electrons_per_atom": 6.0, "centre_eV": -9.62, "lower_mark_eV": -10.1, "upper_mark_eV": -9.1}, "K 3p": {"electrons_per_atom": 6.0, "centre_eV": -15.13, "lower_mark_eV": -15.1, "upper_mark_eV": -15.1}, "Bi 6s": {"electrons_per_atom": 1.8, "centre_eV": -8.99, "lower_mark_eV": -10.0, "upper_mark_eV": -8.7}, "Bi 6p": {"electrons_per_atom": 4.7, "centre_eV": -0.42, "lower_mark_eV": -1.1, "upper_mark_eV": -0.1}}, "shares_within_0.3_eV_of_the_valence_band_top_percent": {"Bi 6p": 89, "the rest": 11}, "shares_within_0.3_eV_of_the_conduction_band_bottom_percent": {"Bi 6s": 16, "Bi 6p": 12, "the rest": 72}, "shares_of_the_highest_filled_state_percent": {"Bi 6p": 94, "the rest": 6}, "shares_of_the_lowest_empty_state_percent": {"Bi 6s": 19, "the rest": 81}}, "structure": {"cell": {"a": 5.819, "c": 12.228}, "sites": [["Cs", "1a", 0, 0, 0], ["Cs", "1a", 0, 0, 0.3305], ["Cs", "1b", "1/3", "2/3", 0.5056], ["K", "1b", "1/3", "2/3", 0.8288], ["Na", "1c", "2/3", "1/3", 0.1606], ["Na", "1c", "2/3", "1/3", 0.6844], ["Bi", "1a", 0, 0, 0.6768], ["Bi", "1b", "1/3", "2/3", 0.1618]], "relaxed_in": "r²SCAN+rVV10", "starting_structure": "a calculated one from the Open Quantum Materials Database"}, "ground_state": {"method": "r²SCAN+rVV10", "program": "our DFT code", "energy_above_hull_meV_per_atom": 16, "magnetic_order": "none"}, "notes_on_the_results": {"notes": ["The highest energy at which Cs 5p holds most of the states is −9.20 eV, and the next band begins 0.10 eV above that. The highest energy at which K 3p holds most of the states is −15.10 eV, and the next band begins 4.80 eV above that.", "The rest of the states lies in shells that aren't named, such as most elements' outer s, or in no orbital, as between the atoms. At the conduction-band bottom it is so large that the named shells are a poor description. Most metals' empty p shells aren't projected on, so their neighbours' counts and shares take in part of that weight."]}, "run_times": {"this_property": ["Our DFT code, r²SCAN+rVV10 single point with density of states (8 atoms, 108 k-points, 605-point k-mesh for the density of states): 18 s on 16 vCPUs (AMD EPYC)."]}}